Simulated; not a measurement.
{"formula": "Cu2GaSe2S", "space_group": "Cc", "property": "plasma frequency and Fermi velocity", "method": {"name": "r²SCAN", "program": "The DFT code and BoltzTraP2 26.3.1", "known_error": "In our tests on 28 metals, its plasma frequencies missed the measured ones by 13% in the median and were mostly too high, most of all in the magnets Fe and FeSn, at 1.7 and 2.6 times the measured."}, "notes": ["BoltzTraP2 interpolated the bands from 654 irreducible k-points. The sums over the Fermi surface are at 300 K, without spin–orbit coupling. The plasma frequency is Drude's, unscreened. All electrons are taken to have one mean free path λ, which isn't calculated. Correlations that make electrons heavier are left out."], "structure": {"cell": {"a": 6.703, "b": 11.556, "c": 6.662, "beta": 110.13}, "sites": [["Cu", "4a", 0, 0.0747, 0], ["Cu", "4a", 0.017, 0.2398, 0.5215], ["Ga", "4a", 0.0344, 0.4133, 0.0265], ["Se", "4a", 0.388, 0.0853, 0.1368], ["Se", "4a", 0.3929, 0.2557, 0.6416], ["S", "4a", 0.3959, 0.4179, 0.141]], "relaxed_in": "r²SCAN", "starting_structure": "a calculated one from the Open Quantum Materials Database"}, "values": {"plasma_frequency_eV": 2.65, "rms_fermi_velocity_1e5_m_per_s": 3.27, "resistivity_times_mean_free_path_1e-16_ohm_m2": 24.9, "lowest_plasma_frequency_eV": 2.34, "highest_plasma_frequency_eV": 2.96, "resistivity_times_mean_free_path_along_best_axis_1e-16_ohm_m2": 19.2, "resistivity_times_mean_free_path_along_worst_axis_1e-16_ohm_m2": 32.9}, "ground_state": {"method": "r²SCAN", "program": "dft", "energy_above_hull_meV_per_atom": 0, "magnetic_order": "none"}, "notes_on_the_results": {"notes": ["The plasma frequency is 2.96 eV at 7° from c, 2.62 at 7° from the normal to the bc plane and 2.34 along b, with a root mean square of 2.65. On their own k-mesh, these sums have 0.51 states per eV and atom at the Fermi level.", "The resistivity times λ is 19.2 × 10⁻¹⁶ Ω m² at 11° from c, 26.5 at 11° from the normal to the bc plane and 32.9 along b, with a harmonic mean of 24.9."]}, "run_times": {"this_property": ["r²SCAN single point with band energies, 5 runs (12 atoms, 192 k-points): from 22 s (bands at 94 k-points) to 83 s (bands at 654 k-points) on 16 vCPUs (AMD EPYC), summing to 3.7 min.", "BoltzTraP2, band interpolation and Boltzmann transport, 3 runs (12 atoms, 5 bands): from 3 s (94 irreducible k-points) to 4 s (654 irreducible k-points) on 4 vCPUs (AMD EPYC), summing to 10 s.", "Together these used 60 vCPU-minutes."]}}